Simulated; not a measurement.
{"formula": "Cr(Se2O5)(HSeO3)", "space_group": "P2_1/c", "property": "refractive index and optical absorption", "method": {"name": "r²SCAN+U by independent particles, moved to HSE06's gap, without excitons, local fields, phonons or spin–orbit coupling", "program": "dft", "known_error": "We have no test on magnets, and in our tests on 54 other crystals with direct gaps over 1.2 eV, it missed the refractive index measured below the gap by 3% on average."}, "notes": ["In a magnet one shift for all transitions is crude, and those within an ion's own shell, which colour many such crystals, are missing.", "The onsets share the error of HSE06's gap. In our tests on 44 magnetic insulators of 3d metals, HSE06 missed the measured gap, mostly an edge of absorption, by 0.7 eV on average, and was usually too wide.", "Coordinates of k are in the reciprocal axes of the conventional cell.", "The remaining notes are on the crystal's structure and ground state.", "In our tests on oxides, the gap in r²SCAN with a U missed measured ones by 0.5 eV on average, and was about as often too wide as too narrow.", "r²SCAN+U can choose the wrong magnetic order, or give one to a crystal that really has none."], "caution": "The crystal's structure or ground state is in some doubt; see the notes after the results.", "structure": {"cell": {"a": 7.41, "b": 12.703, "c": 10.429, "beta": 133.66}, "sites": [["Cr", "4e", 0.127, 0.1785, 0.4477], ["H", "4e", 0.4214, 0.1176, 0.0772], ["Se", "4e", 0.0056, 0.6334, 0.4214], ["Se", "4e", 0.2955, 0.0088, 0.7301], ["Se", "4e", 0.3466, 0.6991, 0.9408], ["O", "4e", 0.0896, 0.7055, 0.7237], ["O", "4e", 0.1067, 0.0963, 0.2768], ["O", "4e", 0.154, 0.6034, 0.1094], ["O", "4e", 0.1585, 0.2431, 0.1283], ["O", "4e", 0.3069, 0.6869, 0.5231], ["O", "4e", 0.3602, 0.0689, 0.6223], ["O", "4e", 0.4015, 0.0437, 0.0984], ["O", "4e", 0.4261, 0.2421, 0.0344]], "relaxed_in": "r²SCAN+U (U = 1 eV on Cr)", "starting_structure": "a calculated one from the Materials Project"}, "values": {"refractive_index_at_long_wavelengths": 1.86, "electronic_permittivity": 3.47, "refractive_index_at_589_nm": 1.9, "refractive_index_at_589_nm_by_polarisation": {"along b": 1.86, "at 5° from c": 1.88, "nearly perpendicular to the bc plane": 1.95}, "birefringence_at_long_wavelengths": 0.082, "birefringence_at_589_nm": 0.092, "abbe_number": 34, "onset_of_direct_absorption_at_1_per_μm_eV": 4.76, "onset_above_band_gap_eV": 0.06, "onset_of_direct_absorption_at_10_per_μm_eV": 5.18, "direct_absorption_at_589_nm_per_μm": 0, "efficiency_of_an_ideal_solar_cell_0.5_μm_thick_by_direct_absorption_percent": 0.0}, "ground_state": {"method": "r²SCAN+U", "program": "dft", "energy_above_hull_meV_per_atom": 0, "magnetic_order": "antiferromagnetic", "kind_of_order_is_decided_in_this_method": false}, "notes_on_the_results": {"notes": ["Every transition is moved up by 1.42 eV, which makes the least direct gap 4.71 eV, as in HSE06. That is also its band gap, to within 0.02 eV.", "The transition across r²SCAN+U's least direct gap, at the zone-boundary point k = (0, 0.5, 0), is forbidden or nearly so: its Kane energy 2|p|²/m is under 0.01 eV. The first transition at that point whose mean Kane energy is 1 eV or more lies 1.19 eV higher.", "Some polarisation reaches 1 per μm at 4.73 eV, and at 4.89 eV all of them do, a spread of 0.17 eV. The first polarisation lies at 22° from a and the last along b, 90° apart.", "Up to 12 eV, the mean ε₂, smoothed by 0.1 eV, has peaks of 0.70 at 5.2 eV and 4.4 at 7.7 eV.", "The mean indices, the absorption, its onsets and the efficiency are from n and k averaged over the three principal polarisations, whose permittivities are the eigenvalues of the complex tensor. The electronic permittivity is the mean of those eigenvalues in the static limit, and so needn't be the mean index squared.", "The remaining notes are on the crystal's structure and ground state.", "The magnetic order is undecided, since the lowest states are too close to rank with confidence.", "The gap depends on the order: in r²SCAN+U and on the same k-points, another state, with a net moment of 3.0 μB per formula unit, has a gap that is 0.15 eV narrower."]}, "run_times": {"this_property": ["HSE06 single point with band energies (52 atoms, 8 k-points, bands at 4 k-points, spin-polarised): 2.8 min on 32 vCPUs (Intel Xeon).", "r²SCAN+U single point with independent-particle optics (52 atoms, 60 k-points, 395 bands, k·p interpolation between the k-points, spin-polarised): 3.8 min on 16 vCPUs (AMD EPYC).", "r²SCAN+U single point with independent-particle optics (52 atoms, 60 k-points, 1 k-point for the optics, 101 empty bands, spin-polarised): 5.9 min on 16 vCPUs (AMD EPYC).", "Together these used 4.1 vCPU-hours."]}}